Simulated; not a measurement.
{"formula": "OsBr6F2", "space_group": "P2_1/c", "property": "magnetic ground state among collinear orders", "method": {"name": "r²SCAN+rVV10", "program": "dft", "known_error": "On insulators without a U in our tests, it told rightly whether a magnet has a net moment or is an antiferromagnet in 124 of 135, missed measured ordered moments by 0.4 μB on average, and gave an order to 9 of 22 that really have none. Its competing phases and elements may have used any of our builds. Put on one zero, their energies agreed within 0.13 meV per atom in nine of ten, but about one magnetic run in fifty ended in another state."}, "notes": ["The moments are spins alone, and a site's is that within a sphere whose radius is about 0.4 of its atom's shortest bond. That holds only a third to three quarters of a 4d or 5d ion's spin.", "The values with spin–orbit coupling rest on a further run, with no atom moved and the spins started along c. All the others leave it out.", "Without a U, the gap in r²SCAN+rVV10 of a compound with moments on an open d shell can be several times too narrow.", "With spin–orbit coupling a gap in r²SCAN+rVV10 is usually too narrow, so it needn't be nearer the real one than the gap without.", "The magnetic orders were compared without spin–orbit coupling, which is strong on Os, and can change which is lowest."], "caution": "Some of these results are doubtful; see the notes after them.", "values": {"magnetic_order": "antiferromagnetic", "kind_of_order_is_decided_in_this_method": true, "net_moment_μB_per_formula_unit": 0.0, "site_moments_μB": {"Os": [0.9, -0.9], "F": [0.17, -0.17]}, "with_spin_orbit": {"sizes_of_spin_moments_μB": {"Os": 0.87, "F": 0.16}}, "without_it_on_the_same_k_points": {"sizes_of_spin_moments_μB": {"Os": 0.9, "F": 0.17}}, "list_of_orders": [{"order": "the ground state's order (spins opposed in all of the Os–Os pairs at 5.72 Å, none at 7.14 Å and all at 7.87 Å)", "energy_meV_per_magnetic_atom": -2.6}, {"order": "spins opposed in half of the Os–Os pairs at 5.72 Å, none at 7.14 Å and none at 7.87 Å", "energy_meV_per_magnetic_atom": -0.1}, {"order": "parallel spins", "energy_meV_per_magnetic_atom": 0}, {"order": "spins opposed in half of the Os–Os pairs at 5.72 Å, all at 7.14 Å and none at 7.87 Å", "energy_meV_per_magnetic_atom": 0.1}]}, "structure": {"cell": {"a": 7.866, "b": 7.144, "c": 8.937, "beta": 107.59}, "sites": [["Os", "2a", 0, 0, 0], ["Br", "4e", 0.159, 0.1953, 0.5353], ["Br", "4e", 0.2671, 0.6925, 0.5029], ["Br", "4e", 0.4469, 0.1897, 0.7544], ["F", "4e", 0.0454, 0.5275, 0.7186]], "relaxed_in": "r²SCAN+rVV10", "starting_structure": "a calculated one from the Alexandria database"}, "ground_state": {"method": "r²SCAN+rVV10", "program": "dft", "energy_above_hull_meV_per_atom": 48}, "notes_on_the_results": {"notes": ["By their coarse meshes of k-points, the list's energies can be several meV off.", "Spins are opposed in all of the Os–Os pairs at 5.72 Å and in none at 7.14 Å. The spins form alternating (1 0 −2) layers, 4.3 Å apart.", "This is the lowest state found from 14 collinear starts. The list's distances and energies, per Os, are from rougher runs with fewer k-points, on the structure relaxed from parallel spins. With the full k-points, and relaxed only where that promised a gain, this state lies 2.6 meV per Os below parallel spins. Relaxing this order promised next to no gain, so its structure is the one to which the parallel start relaxed. The list leaves out further states, from +0.5 up.", "The ground state's band edges weren't searched for again with spin–orbit coupling, so its gap with that may be too wide."]}}